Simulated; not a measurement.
{"formula": "LiAlH4", "space_group": "P2_1/c", "property": "effective masses", "method": {"name": "r²SCAN without spin–orbit coupling or phonons, as the bare bands' conductivity masses, averaged over each edge's carriers at 300 K", "program": "The DFT code and BoltzTraP2 26.3.1", "known_error": "In our tests against HSE06 with spin–orbit coupling, r²SCAN's mean masses were 8% off for the electrons of 12 semiconductors and 13% off for the holes of nine, which were mostly too light."}, "notes": ["A carrier's mass is the harmonic mean over directions.", "The distance to the next band is the least at one k-point, among the states within 0.1 eV of the edge.", "Coordinates of k are in the reciprocal axes of the conventional cell.", "The remaining notes are on the crystal's structure and ground state.", "A real form can lie above another if it is made at high pressure or temperature. DFT can also misrank two forms, as r²SCAN puts rutile above anatase, and hcp Co above bcc.", "The gap in r²SCAN is typically 20 to 30% too narrow, by our tests."], "caution": "The crystal's structure or ground state is in some doubt; see the notes after the results.", "values": {"electron_mass_mₑ": 0.64, "electron_masses_by_direction_mₑ": {"along b": 0.42, "at 26° from [101]": 0.63, "at 3° from [10−1]": 1.3}, "electron_density_of_states_mass_mₑ": 1.2, "effective_density_of_conduction_states_at_300_K_per_cm3": 3.3e+19, "conduction_bottom_at": "zone-boundary point k = (0.5, 0.5, 0)", "distance_to_the_next_conduction_band_eV": 0.0, "hole_mass_mₑ": 1.1, "hole_masses_by_direction_mₑ": {"at 12° from c": 0.73, "along b": 1.0, "at 12° from the normal to the bc plane": 2.3}, "hole_density_of_states_mass_mₑ": 1.9, "effective_density_of_valence_states_at_300_K_per_cm3": 6.4e+19, "valence_top_at": "near k = (0.21, 0, −0.08)", "distance_to_the_next_valence_band_eV": 0.36}, "structure": {"cell": {"a": 4.81, "b": 7.787, "c": 7.768, "beta": 112.1}, "sites": [["Li", "4e", 0.0745, 0.0357, 0.3263], ["Al", "4e", 0.3586, 0.7017, 0.5684], ["H", "4e", 0.1424, 0.6287, 0.0222], ["H", "4e", 0.2571, 0.5817, 0.3857], ["H", "4e", 0.2982, 0.2365, 0.373], ["H", "4e", 0.3217, 0.599, 0.7391]], "relaxed_in": "r²SCAN", "starting_structure": "a measured one, of the deuterated compound, from the Crystallography Open Database"}, "ground_state": {"method": "r²SCAN", "program": "dft", "energy_above_hull_meV_per_atom": 28, "magnetic_order": "none"}, "notes_on_the_results": {"notes": ["The remaining notes are on the crystal's structure and ground state.", "The crystal lies 28 meV per atom above another structure of this formula, one from our own calculations in space group P2_1/c too but with its atoms arranged differently."]}, "run_times": {"this_property": ["r²SCAN single point with band energies, 6 runs (24 atoms, 45 k-points): from 7 s (bands at 70 k-points) to 13 s (bands at 320 k-points) on 16 vCPUs (AMD EPYC), summing to 61 s.", "r²SCAN single point with band energies (24 atoms, 45 k-points, bands at 1 k-point): 7 s on 4 vCPUs (AMD EPYC).", "BoltzTraP2, band interpolation and Boltzmann transport (24 atoms, 6 bands, 687 irreducible k-points): 27 s on 4 vCPUs (AMD EPYC).", "Together these used 19 vCPU-minutes."]}}